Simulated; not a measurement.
{"formula": "Na2CaVO(PO4)2", "space_group": "Pnma", "property": "refractive index and optical absorption", "method": {"name": "r²SCAN+U by independent particles, moved to HSE06's gap, without excitons, local fields, phonons or spin–orbit coupling", "program": "dft", "known_error": "We have no test on magnets, and in our tests on 54 other crystals with direct gaps over 1.2 eV, it missed the refractive index measured below the gap by 3% on average."}, "notes": ["In a magnet one shift for all transitions is crude, and those within an ion's own shell, which colour many such crystals, are missing.", "The onsets share the error of HSE06's gap. In our tests on seven magnetic oxides of Ti or V, HSE06's gap was 0.9 to 2.2 eV wider than the measured one.", "Coordinates of k are in the reciprocal axes of the conventional cell.", "The remaining notes are on the crystal's structure and ground state.", "r²SCAN+U can choose the wrong magnetic order, or give one to a crystal that really has none.", "A U can give moments to a compound with one d electron that really has none, as it does the metal SrVO₃, and VO₂, whose ions really pair."], "caution": "The crystal's structure or ground state is in some doubt; see the notes after the results.", "structure": {"cell": {"a": 10.51, "b": 6.565, "c": 10.047}, "sites": [["Na", "8d", 0.2134, 0.003, 0.1343], ["Ca", "4c", 0.0603, 0.25, 0.4109], ["V", "4c", 0.0329, 0.25, 0.8068], ["P", "4c", 0.321, 0.25, 0.9181], ["P", "4c", 0.4098, 0.25, 0.3639], ["O", "4c", 0.1105, 0.25, 0.6682], ["O", "4c", 0.1746, 0.25, 0.9359], ["O", "4c", 0.2745, 0.25, 0.3056], ["O", "4c", 0.3559, 0.25, 0.7697], ["O", "4c", 0.4073, 0.25, 0.5162], ["O", "8d", 0.0122, 0.5646, 0.8088], ["O", "8d", 0.124, 0.564, 0.4883]], "relaxed_in": "r²SCAN+U (U = 1 eV on V)", "starting_structure": "a measured one from the Crystallography Open Database"}, "values": {"refractive_index_at_long_wavelengths": 1.7, "electronic_permittivity": 2.9, "refractive_index_at_589_nm": 1.72, "refractive_index_at_589_nm_by_polarisation": {"along a": 1.71, "along b": 1.68, "along c": 1.77}, "birefringence_at_long_wavelengths": 0.086, "birefringence_at_589_nm": 0.092, "abbe_number": 48, "onset_of_direct_absorption_at_1_per_μm_eV": 4.16, "onset_above_band_gap_eV": 0.11, "onset_of_direct_absorption_at_10_per_μm_eV": 6.29, "direct_absorption_at_589_nm_per_μm": 0, "efficiency_of_an_ideal_solar_cell_0.5_μm_thick_by_direct_absorption_percent": 0.0}, "ground_state": {"method": "r²SCAN+U", "program": "dft", "energy_above_hull_meV_per_atom": 0, "magnetic_order": "ferromagnetic", "kind_of_order_is_decided_in_this_method": false}, "notes_on_the_results": {"notes": ["Every transition is moved up by 1.70 eV, which makes the least direct gap 4.11 eV, as in HSE06. The band gap in HSE06 is 4.05 eV, and without phonons nothing is absorbed between the two.", "The transition across r²SCAN+U's least direct gap, at a point near k = (0, 0.4, 0.33), is forbidden or nearly so: its Kane energy 2|p|²/m is under 0.01 eV. The first transition at that point whose mean Kane energy is 1 eV or more lies 2.32 eV higher.", "Some polarisation reaches 1 per μm at 4.14 eV, and each has done so by 5.24 eV. But they don't all reach it at once until 5.40 eV. By axis, it is first reached at 4.19 eV along a, 5.23 eV along b and 4.14 eV along c.", "Up to 11 eV, the mean ε₂, smoothed by 0.1 eV, has peaks of 1.7 at 7.0 eV, 2.1 at 8.3 eV and 1.7 at 8.9 eV.", "The remaining notes are on the crystal's structure and ground state.", "The magnetic order is undecided, since the lowest states are too close to rank with confidence."]}, "run_times": {"this_property": ["HSE06 single point with band energies (60 atoms, 12 k-points, bands at 7 k-points, spin-polarised): 96 s on 32 vCPUs (AMD EPYC).", "r²SCAN+U single point with independent-particle optics (60 atoms, 54 k-points, 410 bands, k·p interpolation between the k-points, spin-polarised): 3.0 min on 16 vCPUs (AMD EPYC).", "r²SCAN+U single point with independent-particle optics (60 atoms, 54 k-points, 1 k-point for the optics, 121 empty bands, spin-polarised): 2.6 min on 16 vCPUs (AMD EPYC).", "Together these used 2.3 vCPU-hours."]}}